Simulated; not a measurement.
{"formula": "Sr2DyPuO6", "space_group": "P2_1/c", "property": "relaxed structure and formation energy", "method": {"name": "r²SCAN+U (U = 1 eV on Pu)", "program": "our DFT code", "known_error": "On 18 oxides and halides of Np and Pu in our tests, each left out of the fit of its elements' energies, it missed measured formation enthalpies by 0.04 eV per atom on average, but, partly against estimated enthalpies, it put some halides 0.05 to 0.27 too low."}, "notes": ["A learned potential took the relaxation's first steps, and DFT finished it. No distortion of lower symmetry was looked for, except any that an order of spins or orbitals brings, so the crystal may be unstable against one.", "The values with spin–orbit coupling rest on a further run, with no atom moved and the spins started along c. All the others leave it out.", "The hull is built from a list of measured and predicted phases of these elements, in the same method. Most of those were relaxed by a learned potential and then loosely by DFT, which in a few left the potential's cell as it was.", "The energies of the metals with a U, and of O₂, F₂ and Cl₂, each have a shift that is fitted to measured formation enthalpies.", "The density takes Pu's mass number as 244.", "A label such as O1 counts that element's sites, in the structure's order.", "Our list of phases has no other structure of this formula, so none was compared.", "Dy is calculated as trivalent, with its 4f electrons held in the core, so their moment and levels are left out. Its PAW file is pslibrary's, regenerated with an added f projector that was set by agreement with VASP.", "Holding 4f in the core leaves false steps in formation energy from one lanthanide to the next. In our tests against measurement, and relative to La₂O₃, the sesquioxides in plain r²SCAN are bound too weakly by 0.4 eV for each Pr, 0.25 for Nd and 0.1 for Sm, and too strongly by up to 0.1 for Tb to Er and 0.2 for Tm. Gd's and Lu's, with 4f in the valence, are 0.15 and 0.2 too weak on that scale. The steps are smaller in alloys. The energy above the hull mostly cancels these steps. A frozen 4f shell overstates the lanthanides' contraction. In our r²SCAN tests against measured cells, insulators' volumes were typically 2% too large with Pr or Nd and 1 to 2% too small with Dy to Tm, against 0.5% too large with Y, La or Lu.", "The moments on plutonium are the spins alone, without the orbital moment, which opposes the spin and is usually as large or larger. The real moments on plutonium, and their order, may be quite different, or they may vanish.", "Plutonium has no stable isotope, so this crystal is radioactive.", "Its gap is called direct or indirect in the zone of the magnetic cell, which is twice as large as the crystal's primitive cell and folds its bands.", "The formation energy isn't corrected for spin–orbit coupling.", "In our tests on NpO₂ and PuO₂, the gap in r²SCAN+U was 0.9 to 1.4 eV too narrow (against the measured gaps in McCleskey et al., J. Appl. Phys. 113, 013515, 2013).", "Its values with spin–orbit coupling are our DFT code's without it, plus the changes that VASP finds in r²SCAN+U, since our DFT code can't add it with our PAW files that hold 4f electrons in the core.", "r²SCAN+U can choose the wrong magnetic order, or give one to a crystal that really has none."], "caution": "Some of these results are doubtful; see the notes after them.", "values": {"formation_energy_eV_per_atom": -3.421, "energy_above_hull_meV_per_atom": 0, "band_gap_eV": 2.05, "gap_is_direct": true, "least_direct_gap_eV": 2.05, "density_g_per_cm3": 7.41, "volume_Å3_per_atom": 15.19, "magnetic_order_without_4f_moments": "antiferromagnetic", "kind_of_order_is_decided_in_this_method": true, "net_moment_without_4f_moments_μB_per_formula_unit": 0.0, "band_gap_with_spin_orbit_eV": 1.99, "dimensions_of_bonding": 3, "is_polar": false, "nearest_neighbours_Å": {"Pu–O": 2.14, "Dy–O": 2.25, "Sr–O": 2.5}, "neighbours": {"Sr": "8 O at 2.50 to 3.04 Å [2 more O at 3.51 to 3.58 Å]", "Dy": "6 O (2 at 2.25 and 4 at 2.26 Å) [DyO₆ octahedron]", "Pu": "6 O (2 at 2.14 and 4 at 2.15 Å) [PuO₆ octahedron]", "O1": "1 Pu at 2.15 Å, 1 Dy at 2.26 Å and 2 Sr at 2.50 and 2.63 Å", "O2": "1 Pu at 2.14 Å, 1 Dy at 2.25 Å and 3 Sr (1 at 2.53, 1 at 2.82 and 1 at 3.01 Å)", "O3": "1 Pu at 2.15 Å, 1 Dy at 2.26 Å and 3 Sr (1 at 2.53, 1 at 2.80 and 1 at 3.04 Å)"}, "shortest_distances_of_other_pairs_Å": {"Sr–Dy": 3.47, "Sr–Pu": 3.48}, "lowest_mixture_of_other_formulas": [{"formula": "Sr2Pu2O7", "space_group": "P-1", "share_of_atoms": 0.367, "formation_energy_eV_per_atom": -3.25, "structure_is_by_analogy": true}, {"formula": "SrDy2O4", "space_group": "Pnma", "share_of_atoms": 0.35, "formation_energy_eV_per_atom": -3.738, "structure_is_from": "the Materials Project"}, {"formula": "Sr3PuO6", "space_group": "R-3", "share_of_atoms": 0.167, "formation_energy_eV_per_atom": -3.084, "structure_is_from": "Alexandria"}, {"formula": "Sr2PuO4", "space_group": "Pbam", "share_of_atoms": 0.117, "formation_energy_eV_per_atom": -3.325, "structure_is_by_analogy": true}], "energy_above_that_mixture_meV_per_atom": -20}, "structure": {"cell": {"a": 5.934, "b": 6.059, "c": 10.326, "beta": 125.09}, "sites": [["Sr", "4e", 0.261, 0.044, 0.7492], ["Dy", "2a", 0, 0, 0], ["Pu", "2d", 0.5, 0, 0.5], ["O", "4e", 0.1585, 0.0365, 0.2569], ["O", "4e", 0.2624, 0.6992, 0.0507], ["O", "4e", 0.357, 0.2126, 0.0547]], "relaxed_in": "r²SCAN+U (U = 1 eV on Pu)", "before_relaxation": {"source": "a calculated one from the Alexandria database", "space_group": "P2_1/c", "cell": {"a": 5.967, "b": 6.096, "c": 10.388, "beta": 125}, "sites": [["Sr", "4e", 0.2604, 0.0433, 0.7494], ["Dy", "2a", 0, 0, 0], ["Pu", "2d", 0.5, 0, 0.5], ["O", "4e", 0.1606, 0.036, 0.2574], ["O", "4e", 0.262, 0.6982, 0.0495], ["O", "4e", 0.3567, 0.2128, 0.0539]]}}, "notes_on_the_results": {"notes": ["Through its 8 O, Sr shares faces with 1 Dy and 1 Pu, edges with 4 Sr, 2 Dy and 2 Pu, and corners with 6 Sr, 1 Dy and 1 Pu. Through its 6 O, Dy shares faces with 2 Sr, edges with 4 Sr, and corners with 2 Sr and 6 Pu. Through its 6 O, Pu shares faces with 2 Sr, edges with 4 Sr, and corners with 2 Sr and 6 Dy.", "The formation energy is relative to fcc Sr (ferromagnetic in r²SCAN, unlike the real metal; the moments lower that metal by about 8 meV per Sr atom), hcp Dy (taken without spin, though weak 5d moments would lower that metal by about 20 meV per atom in r²SCAN with 4f frozen), Pu's fitted energy and O₂'s fitted energy.", "Occupations of the f shells' natural orbitals, out of 1 for each spin, with U = 1 eV on Pu: Pu, majority 0.99 × 3, 0.31 × 3, 0.01 and minority 0.21 × 2, 0.20, 0.07 × 3, 0.00. These 5f orbitals are found without spin–orbit coupling, which would mix them, so the real states are combinations of them.", "The electrons with a U may settle in several states, and this is the lowest that a search found in this cell.", "In VASP's r²SCAN+U, the gap with spin–orbit coupling is 1.72 eV, against 1.78 eV without it. VASP's runs for spin–orbit coupling didn't start from its filling of the orbitals, and with a U they may have ended in others."]}, "run_times": {"relaxation_and_ground_state": ["The learned potential PET-OMat, first guess at the structure, which DFT may not use (20 atoms): 10 s on 4 vCPUs (AMD EPYC).", "Our DFT code, r²SCAN+U single point, 8 runs (20 atoms): from 11 s (24 k-points, light settings) to 75 s (36 k-points, spin-polarised) on 4 vCPUs (AMD EPYC), summing to 4.4 min.", "Our DFT code, r²SCAN+U single point, 12 runs (spin-polarised): from 10 s (40 atoms, 12 k-points, light settings) to 84 s (40 atoms, 72 k-points) on 16 vCPUs (AMD EPYC), summing to 7.0 min.", "Our DFT code, r²SCAN+U search for the lowest filling of the orbitals, 2 runs (spin-polarised, light settings): 30 s (40 atoms, 9 k-points) and 2.8 min (20 atoms, 8 k-points) on 4 vCPUs (AMD EPYC).", "Our DFT code, r²SCAN+U relaxation (20 atoms, 36 k-points, spin-polarised, 7 steps): 74 s on 16 vCPUs (AMD EPYC).", "Our DFT code, r²SCAN+U single point with band energies, 2 runs (40 atoms, 72 k-points, spin-polarised): 70 s (bands at 12 k-points) and 91 s (bands at 56 k-points) on 16 vCPUs (AMD EPYC)."]}}